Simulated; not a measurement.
{"formula": "Li2BeGeO4", "space_group": "I-4", "property": "electric field gradients and quadrupole couplings", "method": {"name": "r²SCAN", "program": "dft", "known_error": "In our tests on 74 crystals, 83 quadrupole couplings of various elements lay typically 10% from the measured ones, and within 25% four times in five, though small ones can be far off."}, "notes": ["The gradients are for atoms at rest. Vzz is the tensor's principal value of largest size. A coupling is the size of eQVzz/h, for the isotope's tabulated quadrupole moment Q (Stone, IAEA, INDC(NDS)-0833, 2021). A site's number counts its element's sites in the structure's order.", "The remaining notes are on the crystal's structure and ground state.", "The gap in r²SCAN is typically 20 to 30% too narrow, by our tests."], "caution": "The crystal's structure or ground state is in some doubt; see the notes after the results.", "structure": {"cell": {"a": 4.371, "c": 7.792}, "sites": [["Li", "2a", 0, 0, 0], ["Li", "2c", 0, 0.5, 0.25], ["Be", "2b", 0, 0, 0.5], ["Ge", "2d", 0, 0.5, 0.75], ["O", "8g", 0.2003, 0.2392, 0.6197]], "relaxed_in": "r²SCAN", "starting_structure": "a guess, made by putting other elements into a structure that a learned potential had relaxed, and scaling its cell"}, "values": {"sites": {"Li1": {"Vzz_1e21_V_per_m2": 0.174, "asymmetry": 0.0, "Vzz_axis": "along c", "isotope": "7Li", "quadrupole_coupling_size_MHz": 0.168, "highest_NQR_line_MHz": 0.084}, "Li2": {"Vzz_1e21_V_per_m2": 0.094, "asymmetry": 0.0, "Vzz_axis": "along c", "isotope": "7Li", "quadrupole_coupling_size_MHz": 0.091, "highest_NQR_line_MHz": 0.045}, "Be": {"Vzz_1e21_V_per_m2": -0.015, "asymmetry": 0.0, "isotope": "9Be", "quadrupole_coupling_size_MHz": 0.019, "highest_NQR_line_MHz": 0.01}, "Ge": {"Vzz_1e21_V_per_m2": -0.72, "asymmetry": 0.0, "isotope": "73Ge", "quadrupole_coupling_size_MHz": 3.41, "highest_NQR_line_MHz": 0.569}, "O": {"Vzz_1e21_V_per_m2": 8.82, "asymmetry": 0.33, "isotope": "17O", "quadrupole_coupling_size_MHz": 5.46, "highest_NQR_line_MHz": 1.6}}}, "ground_state": {"method": "r²SCAN", "program": "dft", "energy_above_hull_meV_per_atom": 18, "magnetic_order": "none"}, "notes_on_the_results": {"notes": ["The remaining notes are on the crystal's structure and ground state.", "The crystal lies 18 meV per atom above another structure of this formula, one from our own calculations in space group Pc."]}, "run_times": {"this_property": ["r²SCAN single point with electric field gradients (8 atoms, 576 k-points): 10 s on 4 vCPUs (Intel Xeon)."]}}